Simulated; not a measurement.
{"formula": "Cu2ZnSiS4", "space_group": "Pmn2_1", "property": "relaxed structure and ground state", "method": {"name": "LDA", "program": "dft", "in_general": "The crystal is relaxed with density functional theory in a plane-wave PAW code, using LDA, the local density approximation, with spin. DFT starts from a learned potential's guess (PET-MAD or PET-OMat) where that lies near the starting structure, and from the starting structure too where the guess goes far. A few collinear magnetic orders are tried wherever a moment survives, and the relaxation keeps the starting symmetry unless such an order lowers it. All this is at 0 K, for perfectly ordered crystals, without zero-point energy, spin–orbit coupling, a Hubbard U or long-range dispersion forces.", "caveats": ["Its PAW files were made for PBE, and in tests two programs' LDA formation energies typically differed by 0.01 eV per atom, and by 0.02 in oxides."]}, "structure": {"cell": {"a": 7.202, "b": 6.285, "c": 6.014}, "sites": [["Cu", "4b", 0.2482, 0.172, 0], ["Zn", "2a", 0, 0.3465, 0.4919], ["Si", "2a", 0, 0.6701, 0.9904], ["S", "2a", 0, 0.3495, 0.8744], ["S", "2a", 0, 0.6815, 0.3461], ["S", "4b", 0.2394, 0.8369, 0.8694]], "relaxed_in": "LDA", "starting_structure": "a measured one from the Crystallography Open Database", "before_relaxation": {"space_group": "Pmn2_1", "cell": {"a": 7.437, "b": 6.4, "c": 6.139}, "sites": [["Cu", "4b", 0.2474, 0.1743, 0], ["Zn", "2a", 0, 0.3475, 0.496], ["Si", "2a", 0, 0.6743, 0.9921], ["S", "2a", 0, 0.3611, 0.874], ["S", "2a", 0, 0.6784, 0.3411], ["S", "4b", 0.2373, 0.8276, 0.8783]]}}, "values": {"volume_Å3_per_atom": 17.01, "density_g_per_cm3": 4.26, "formation_energy_eV_per_atom": -0.622, "band_gap_eV": 1.44, "least_direct_gap_eV": 1.44, "magnetic_order": "none"}, "measured": ["Measured at an unlisted temperature: a = 7.437 Å, b = 6.400 Å and c = 6.139 Å (Rosmus and Aitken, Acta Crystallographica E, 2011; COD 2229829). The relaxed volume is 6.8% smaller. In the measured cell, the relaxed fractional coordinates put every atom within 0.08 Å of its measured place."], "notes_on_the_results": {"notes": ["Relaxed Cu₂ZnSiS₄: space group Pmn2_1, 16 atoms in the primitive cell, 17.01 Å³ per atom, 4.26 g/cm³", "Neighbours: Cu has 4 S at 2.22 to 2.25 Å [CuS₄ tetrahedron, angles 105 to 113°]. Zn has 4 S (1 at 2.28, 1 at 2.30 and 2 at 2.32 Å) [ZnS₄ tetrahedron]. Si has 4 S (1 at 2.13, 1 at 2.14 and 2 at 2.15 Å) [SiS₄ tetrahedron]. S1 has 1 Si at 2.13 Å, 2 Cu at 2.24 Å and 1 Zn at 2.30 Å. S2 has 1 Si at 2.14 Å, 2 Cu at 2.23 Å and 1 Zn at 2.28 Å. S3 has 1 Si at 2.15 Å, 2 Cu at 2.22 and 2.25 Å and 1 Zn at 2.32 Å. The shortest Cu–Zn distance is 3.53 Å, Cu–Cu 3.58 Å, Cu–Si 3.60 Å and Zn–Si 3.60 Å.", "Formation energy: −0.622 eV per atom, from fcc Cu (space group Fm-3m), hcp Zn (space group P6_3/mmc), Si (space group Fd-3m) and orthorhombic S₈ (space group Fddd).", "Magnetism: no moments survive from a start with parallel spins.", "Band gap (LDA): 1.44 eV, direct, at Γ."]}, "run_times": {"this_calculation": ["LDA single point, 2 runs (16 atoms): 12 s (36 k-points, spin-polarised) and 16 s (150 k-points) on 4 vCPUs (AMD EPYC).", "LDA relaxation (16 atoms, 36 k-points, 5 steps): 12 s on 4 vCPUs (AMD EPYC).", "LDA single point with band energies, 2 runs (16 atoms, 36 k-points): 7 s (bands at 4 k-points) and 20 s (bands at 72 k-points) on 4 vCPUs (AMD EPYC).", "Together these used 4.5 vCPU-minutes."]}}